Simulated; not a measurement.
{"formula": "W1.5Fe0.5B", "space_group": "I4/mcm", "property": "random alloy", "of": {"alloy": "(W1-xFex)2B", "x": 0.25}, "method": {"name": "r²SCAN on a special quasirandom cell of 48 atoms, at 0 K and without the entropy of mixing", "program": "The DFT code, and icet 4.0 for the arrangement", "known_error": "We have no test on such alloys, and in our tests on eight alloys of two metals, the mixing energy missed the measured or fitted one by 17 meV per atom on average, and by 48 in Cu–Au."}, "notes": ["In our tests on metals, r²SCAN made strong magnets' moments 14% too large on average, and gave moments to many that have no magnetic order, which can also shift a mixing energy.", "r²SCAN puts the magnetic metals Cr, Fe and Co too low in energy beside many of their compounds, so one that has been made can seem unstable, most of all where that element is among its competing phases. In our tests, the formation energies of CoSb, Co₂P, Zr₂Co, HfCo₂, FeGe, FeSi and Cr₃Si lay about 0.1 to 0.2 eV per atom above measured ones, but those of Pt's alloys with Cr or Fe (CrPt₃, FePt, FePt₃ and Fe₃Pt) lay about as far below."], "caution": "Some of these results are doubtful; see the notes after them.", "structure": {"cell": {"a": 5.482, "c": 4.648}, "sites": [[{"W": 0.75, "Fe": 0.25}, "8h", 0.1693, 0.6693, 0], ["B", "4a", 0, 0, 0.25]], "relaxed_in": "r²SCAN", "starting_structure": "one between the relaxed W2B and Fe2B, both begun in the structure of W2B, which is a measured one from the Crystallography Open Database"}, "values": {"mixing_energy_meV_per_atom": 70.9, "interaction_parameter_eV_per_shared_site": 0.567, "formation_energy_eV_per_atom": -0.189, "net_spin_moment_μB_per_atom": 0.4, "mean_sizes_of_spin_moments_in_atomic_spheres_μB": {"Fe": 2.48}, "density_g_per_cm3": 14.96, "volume_Å3_per_atom": 11.64, "volume_above_vegards_law_percent": 1.9}, "ground_state": {"method": "r²SCAN", "program": "dft", "energy_above_hull_meV_per_atom": 126}, "notes_on_the_results": {"notes": ["The cell didn't keep the structure that is given, since the atoms of one kind of site moved 0.16 Å together, so its values are those of a distorted form.", "Among measured and predicted phases the hull is of W2FeB2 (P4/mbm) and W, and lies 55 meV per atom below the end members in this structure, from which the mixing energy is taken.", "The mixing energy takes the end members on the cell's own k-points, and would be 71.0 meV per atom with them on their usual meshes. In our tests on small cells of metals, the k-points left errors of up to 4 meV per atom in the mixing energy.", "The cell's spins were started in the ferromagnetic order that was found for Fe2B. No other start was tried, so a lower state may exist, and a real alloy's spins may be disordered. The mixing energy is taken from each end member's own lowest state, which for W2B has no moments.", "The structure is the supercell's average, in W2B's symmetry, and the atoms lie up to 0.22 Å from its sites. A learned potential took the relaxation's first steps, and DFT finished it.", "The formation energy is relative to ferromagnetic bcc Fe, bcc W and α-rhombohedral B."]}, "run_times": {"this_property": ["r²SCAN single point, 5 runs (6 atoms): from 4 s (8×8×8 k-mesh, light settings) to 8 s (8×8×8 k-mesh, spin-polarised, light settings) on 4 vCPUs, summing to 29 s.", "r²SCAN relaxation, 2 runs (6 atoms): 5 s (8×8×8 k-mesh, 7 steps) and 12 s (11×11×11 k-mesh, 5 steps) on 4 vCPUs.", "r²SCAN single point with band energies (6 atoms, 576 k-points, bands at 248 k-points): 10 s on 4 vCPUs (Intel Xeon 6975P-C).", "r²SCAN single point with density of states (6 atoms, 256 k-points, 2,048-point k-mesh for the density of states): 5 s on 4 vCPUs (Intel Xeon 6975P-C).", "r²SCAN+SOC single point with density of states (6 atoms, 256 k-points, 2,048-point k-mesh for the density of states): 24 s on 4 vCPUs (Intel Xeon).", "The learned potential PET-OMat, first guess at the structure, which DFT may not use (6 atoms): 7 s on 4 vCPUs (Intel Xeon).", "r²SCAN single point, 22 runs: from 4 s (6 atoms, 192 k-points, spin-polarised) to 13 s (6 atoms, 12×12×12 k-mesh, spin-polarised) on 4 vCPUs (AMD EPYC), summing to 2.6 min.", "r²SCAN single point, 3 runs (spin-polarised): from 5 s (12 atoms, 768 k-points) to 2.6 min (48 atoms, 6×6×6 k-mesh) on 16 vCPUs, summing to 2.8 min.", "r²SCAN relaxation, 5 runs (spin-polarised): from 4 s (6 atoms, 9×9×9 k-mesh, 6 steps) to 10 min (48 atoms, 4×4×4 k-mesh, 7 steps) on 16 vCPUs, summing to 11 min.", "r²SCAN relaxation, 2 runs (6 atoms, spin-polarised): 5 s (256 k-points, 2 steps) and 8 s (7×7×7 k-mesh, 7 steps) on 4 vCPUs (AMD EPYC).", "r²SCAN single point with band energies (6 atoms, 12×12×12 k-mesh, bands at 349 k-points, spin-polarised): 9 s on 16 vCPUs (Intel Xeon).", "The learned potential PET-OMat, relaxations of the shaken end members, with the choice of their supercell (48 atoms): 48 s on 4 vCPUs (Intel Xeon).", "icet and the learned potential PET-OMat, search for a special quasirandom structure, and its relaxation to start DFT from (48 atoms): 32 s on 4 vCPUs (AMD EPYC).", "Together these used 4.0 vCPU-hours.", "Of these, the runs added for a random alloy's supercell (methods run: r²SCAN, a learned potential) used 4.0 vCPU-hours.", "A calculation may also rest on runs that weren't added for it.", "Its runs, timed or not, include those on its pure end members."]}}